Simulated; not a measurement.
{"formula": "EuHg2", "space_group": "P6/mmm", "property": "Bader charges", "method": {"name": "r²SCAN, with Bader's analysis of the density", "program": "our DFT code", "known_error": "In our tests on over 100 crystals, our DFT code's and VASP's mean charges of an element differed by 0.01 e in the median, and by about 0.3 e at most, in perchlorates, where our DFT code's match a calculation with all the electrons."}, "notes": ["A Bader charge is not an oxidation state: in a salt it's usually smaller, and in an alloy it also counts how the atoms share the space.", "Our own script averages the atoms' charges, and gives any maximum of the density on a bond between two like atoms of a non-metal or metalloid to those atoms.", "Electrons between the atoms, as in an electride, count as an atom's unless the density has a maximum there.", "The values leave out spin–orbit coupling.", "The remaining notes are on the crystal's structure and ground state.", "r²SCAN puts Eu's filled 4f levels too high, which narrows the gap of a compound of divalent Eu or closes it, and its volume can be 5% too small.", "r²SCAN can choose the wrong magnetic order in a metal."], "caution": "The crystal's structure or ground state is in some doubt; see the notes after the results.", "structure": {"cell": {"a": 4.997, "c": 3.7}, "sites": [["Eu", "1a", 0, 0, 0], ["Hg", "2d", "1/3", "2/3", 0.5]], "relaxed_in": "r²SCAN", "starting_structure": "a measured one from the Crystallography Open Database"}, "values": {"mean_charges_e": {"Eu": 1.33, "Hg": -0.67}, "mean_basin_volumes_Å3": {"Eu": 21.4, "Hg": 29.3}}, "ground_state": {"method": "r²SCAN", "program": "our DFT code", "energy_above_hull_meV_per_atom": 0, "magnetic_order": "antiferromagnetic"}, "notes_on_the_results": {"notes": ["The remaining notes are on the crystal's structure and ground state.", "A non-collinear magnetic order, of which none was calculated, is likely to be lower.", "Spin–orbit coupling takes the ground state's density of states at the Fermi level from 0.71 to 1.00 per eV per atom. So large a change may come from a sharp peak, and is then unreliable."]}, "run_times": {"this_property": ["Our DFT code, r²SCAN single point with Bader charges (6 atoms, 1,920 k-points, spin-polarised): 39 s on 16 vCPUs (AMD EPYC)."]}}